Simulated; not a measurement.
{"material": "amorphous Zr₄₁Ti₂₅La₂₃Sr₁₁ oxide", "family": "amorphous high-κ oxides", "design": {"base": "Zr", "second": "Ti", "second_percent": 25, "third": "Sr", "third_percent": 11, "fourth": "La", "fourth_percent": 23, "nitrogen": 0}, "nominal_atomic_percent": {"La": 8.29, "O": 63.96, "Sr": 3.96, "Ti": 9.01, "Zr": 14.77}, "method": "One cell of this glass, which learned potentials quenched from the melt and DFT then relaxed. One cell's values scatter about the glass's. Springs kept the hot anions from pairing. So fast a quench leaves more disorder than a real glass has, and the composition may really crystallise or unmix. VASP then calculated the cells in r²SCAN+rVV10 at one k-point, without spin. A cell counts as relaxed if no force is over 0.15 eV/Å. A learned potential proposes how the ions follow a strain or a field, and directions in which it slides are pinned. That can leave one cell's modulus a fifth too high. The moduli are Voigt's averages, an upper bound. Neighbours are counted within 1.32 times the cation's usual distance to its three nearest anions, and their means are over the cations. The mean bond length averages each kind of bond's median. The formation energy is from the elements' crystals and molecules, whose runs had their own cutoff and k-meshes, with no correction. The electrons' responses are plain r²SCAN's. The spectrum is of independent electrons on a finer mesh, with the empty bands raised by HSE06's shift. Tauc's line is fitted where α is 30,000 to 200,000 per cm, and no gap is given where it ends well below the cells' lowest transitions. The index is at 633 nm, from ε∞ in a finite field, with that spectrum's dispersion.", "check_against_measurements": {"summary": "Against measurements on dense films and bulk glasses of oxides and oxynitrides, this method's mean error, and its root-mean-square error in a change, were: density 1% low and 5% (45 cases); Young's modulus 18% low and 21% (29 cases); index 1% high and 3% (34 cases); dielectric constant κ 3% low and 37% (76 cases); Tauc gap 13% low and 23% (31 cases, and 1 with no value). Over amorphous materials of all sorts, they were 1% high and 2% for 50 bond lengths, and 1% high and 13% for 53 coordination numbers. No formation energy or thermal conductivity was compared.", "properties": {"density": {"bar": "met", "least_change_taken_as_resolved": "12%"}, "Young's modulus": {"bar": "missed, with an error in a change of 21% (23% among films), against a bar of 11% and 64% for predicting no change", "least_change_taken_as_resolved": "26%"}, "refractive index": {"bar": "missed, with an error in a change of 4.1% among films, against a bar of 3.5% and 19% for predicting no change", "least_change_taken_as_resolved": "7%"}, "dielectric constant κ": {"bar": "missed, with an error in a change of 37% (45% among films), against a bar of 15% and 90% for predicting no change", "least_change_taken_as_resolved": "57%"}, "Tauc gap": {"bar": "missed, with an error in a change of 23%, against a bar of 9% and 39% for predicting no change", "least_change_taken_as_resolved": "26%"}, "mean bond length": {"bar": "missed, with an error in a change of 2.7% among films, against a bar of 2% and 22% for predicting no change", "least_change_taken_as_resolved": "4%"}, "mean coordination number": {"bar": "missed, with an error in a change of 13% (15% among films), against a bar of 10% and 69% for predicting no change", "least_change_taken_as_resolved": "17%"}}}, "known_limit": "In the comparison with measurements, five of nine films with much La or Zr had a calculated κ of 1.6 to 1.8 times the measured one, though two of LaLuO₃ had a third too little. So a rise in κ that comes from adding either may not be real.", "atoms_in_the_cell": {"La": 8, "O": 64, "Sr": 4, "Ti": 9, "Zr": 15}, "density_g_per_cm3": 4.974, "youngs_modulus_gpa": 102.74, "mean_coordination": 6.083, "mean_bond_length_angstrom": 2.221, "formation_energy_ev_per_atom": -3.576, "static_dielectric_constant": 19.278, "refractive_index": 2.077, "tauc_gap_ev": 4.688, "bulk_modulus_gpa": 96.16, "shear_modulus_gpa": 38.86, "electronic_dielectric_constant": 4.16, "hse06_gap_between_levels_at_gamma_ev": 4.545, "failures": [], "structure_from_the_learned_potential": {"cubic_cell_side_angstrom": 11.252, "positions_angstrom": {"La": [[5.986, 6.429, 0.1], [7.227, 2.86, 10.675], [3.611, 3.569, 9.309], [4.025, 10.595, 8.552], [5.184, 10.129, 4.329], [10.828, 0.053, 2.059], [6.158, 2.962, 2.906], [7.322, 10.543, 1.327]], "O": [[10.994, 5.203, 10.0], [10.828, 7.111, 0.808], [4.701, 4.886, 4.012], [5.139, 7.135, 2.135], [8.417, 2.288, 5.919], [8.156, 0.329, 10.643], [0.103, 9.153, 3.402], [9.445, 1.512, 3.406], [6.933, 11.161, 6.168], [1.186, 9.443, 6.206], [0.042, 2.008, 7.051], [9.904, 4.095, 7.089], [2.27, 1.613, 8.953], [11.194, 4.602, 1.46], [2.633, 6.817, 5.378], [3.359, 5.797, 10.41], [9.56, 2.991, 9.461], [7.643, 5.199, 5.934], [9.781, 10.488, 5.748], [4.835, 1.885, 10.294], [0.887, 10.523, 8.69], [8.779, 10.085, 3.29], [10.763, 4.162, 4.628], [0.873, 0.536, 4.939], [5.156, 7.527, 4.848], [5.002, 10.426, 1.532], [0.154, 1.214, 11.039], [7.52, 1.753, 8.303], [6.053, 7.377, 7.784], [5.738, 3.502, 7.302], [7.778, 8.444, 5.472], [2.741, 3.606, 7.149], [9.761, 9.689, 0.767], [3.819, 2.109, 2.258], [2.892, 7.813, 7.836], [9.326, 2.821, 0.926], [4.837, 9.323, 6.653], [0.609, 2.2, 2.566], [8.475, 5.8, 8.607], [6.742, 0.468, 3.487], [6.545, 4.46, 1.135], [4.634, 5.63, 6.848], [8.532, 9.444, 8.43], [4.383, 8.445, 10.302], [1.629, 7.756, 10.563], [8.354, 4.093, 3.612], [3.374, 0.102, 4.547], [6.013, 4.765, 9.605], [2.893, 11.044, 10.874], [10.847, 7.349, 8.173], [3.215, 8.743, 3.533], [1.847, 11.038, 2.42], [4.622, 1.098, 7.327], [1.694, 3.824, 10.922], [9.24, 7.288, 3.185], [0.795, 5.376, 7.243], [6.336, 1.491, 1.099], [10.851, 7.268, 5.412], [2.331, 3.308, 4.721], [7.786, 7.83, 0.792], [2.287, 6.368, 1.982], [5.43, 2.355, 5.105], [6.262, 10.491, 8.762], [9.721, 0.481, 8.121]], "Sr": [[3.014, 9.05, 1.129], [10.576, 8.932, 9.84], [7.065, 6.397, 3.781], [0.267, 6.311, 3.339]], "Ti": [[4.334, 7.414, 6.454], [1.443, 0.507, 9.953], [7.987, 11.197, 8.953], [9.447, 8.009, 1.464], [3.133, 7.416, 9.638], [8.891, 4.022, 5.419], [9.4, 2.275, 7.815], [6.136, 1.697, 6.774], [10.271, 5.613, 8.385]], "Zr": [[9.644, 8.707, 4.667], [10.14, 3.315, 2.728], [4.369, 0.931, 0.742], [0.896, 3.645, 6.251], [3.763, 6.661, 3.434], [0.114, 11.191, 6.787], [1.081, 7.356, 6.731], [8.348, 0.397, 4.649], [10.947, 3.241, 10.982], [6.964, 9.099, 7.205], [1.778, 9.945, 4.27], [2.285, 1.621, 3.535], [6.612, 5.39, 7.789], [4.216, 3.881, 5.763], [1.304, 5.79, 0.238]]}}, "structure_relaxed_by_dft": {"cubic_cell_side_angstrom": 11.267, "positions_angstrom": {"La": [[5.979, 6.438, 0.11], [7.255, 2.867, 10.695], [3.635, 3.574, 9.313], [4.02, 10.585, 8.561], [5.189, 10.119, 4.319], [10.853, 0.046, 2.07], [6.155, 2.971, 2.909], [7.35, 10.574, 1.334]], "O": [[11.02, 5.195, 10.011], [10.828, 7.1, 0.8], [4.724, 4.89, 4.025], [5.134, 7.149, 2.141], [8.441, 2.294, 5.92], [8.166, 0.33, 10.643], [0.109, 9.176, 3.407], [9.447, 1.508, 3.392], [6.954, 11.193, 6.201], [1.192, 9.458, 6.214], [0.037, 2.01, 7.068], [9.916, 4.096, 7.096], [2.254, 1.633, 8.978], [11.223, 4.608, 1.475], [2.632, 6.809, 5.382], [3.349, 5.799, 10.414], [9.598, 2.971, 9.469], [7.648, 5.215, 5.941], [9.804, 10.516, 5.738], [4.839, 1.891, 10.316], [0.898, 10.536, 8.707], [8.786, 10.106, 3.288], [10.772, 4.182, 4.63], [0.895, 0.548, 4.956], [5.157, 7.523, 4.86], [5.026, 10.427, 1.52], [0.175, 1.204, 11.078], [7.533, 1.766, 8.314], [6.067, 7.393, 7.773], [5.739, 3.51, 7.322], [7.769, 8.487, 5.45], [2.738, 3.616, 7.158], [9.785, 9.697, 0.772], [3.833, 2.111, 2.257], [2.899, 7.831, 7.847], [9.343, 2.842, 0.921], [4.843, 9.335, 6.654], [0.61, 2.211, 2.584], [8.498, 5.805, 8.606], [6.746, 0.453, 3.502], [6.553, 4.472, 1.144], [4.641, 5.636, 6.871], [8.541, 9.452, 8.433], [4.375, 8.441, 10.316], [1.619, 7.782, 10.595], [8.358, 4.095, 3.622], [3.388, 0.096, 4.531], [6.029, 4.785, 9.625], [2.916, 11.051, 10.875], [10.885, 7.354, 8.202], [3.219, 8.753, 3.547], [1.859, 11.058, 2.419], [4.616, 1.1, 7.357], [1.698, 3.828, 10.947], [9.255, 7.307, 3.183], [0.782, 5.385, 7.237], [6.354, 1.493, 1.108], [10.851, 7.291, 5.426], [2.341, 3.323, 4.722], [7.786, 7.852, 0.787], [2.281, 6.389, 1.994], [5.436, 2.356, 5.128], [6.27, 10.496, 8.78], [9.729, 0.47, 8.123]], "Sr": [[3.025, 9.062, 1.138], [10.572, 8.959, 9.846], [7.074, 6.403, 3.786], [0.258, 6.325, 3.352]], "Ti": [[4.351, 7.426, 6.477], [1.45, 0.502, 9.975], [7.989, 11.222, 8.951], [9.456, 8.013, 1.457], [3.11, 7.419, 9.655], [8.904, 4.041, 5.43], [9.419, 2.28, 7.818], [6.128, 1.699, 6.793], [10.296, 5.62, 8.399]], "Zr": [[9.654, 8.732, 4.663], [10.152, 3.317, 2.735], [4.389, 0.927, 0.746], [0.897, 3.645, 6.254], [3.757, 6.661, 3.449], [0.118, 11.21, 6.8], [1.084, 7.367, 6.735], [8.357, 0.408, 4.662], [10.977, 3.235, 11.003], [6.979, 9.125, 7.205], [1.785, 9.968, 4.28], [2.294, 1.634, 3.539], [6.625, 5.399, 7.8], [4.223, 3.892, 5.775], [1.3, 5.791, 0.251]]}}, "run_times": ["melt and quench on the learned potential PET-MAD-S 1.6 (with VASP's single points, to correct its pressure), 6 runs (97 to 100 atoms): 6,335 to 6,514 s each on 4 vCPUs (AMD EPYC).", "r²SCAN+rVV10 relaxation in VASP, 6 runs (97 to 100 atoms): 457 to 3,702 s each on 16 vCPUs (AMD EPYC).", "r²SCAN response to a field in VASP, 4 runs (97 to 100 atoms): 2,129 to 4,758 s each on 16 vCPUs (AMD EPYC, Intel Xeon).", "r²SCAN+rVV10 force constants in VASP, 4 runs (97 to 100 atoms): 808 to 1,396 s each on 16 vCPUs (AMD EPYC).", "r²SCAN+rVV10 elastic constants in VASP, 6 runs (97 to 100 atoms): 1,200 to 2,255 s each on 16 vCPUs (AMD EPYC, Intel Xeon).", "HSE06 levels in VASP, 4 runs (97 to 100 atoms): 347 to 613 s each on 16 vCPUs (AMD EPYC, Intel Xeon).", "r²SCAN optical spectrum in VASP, 4 runs (97 to 100 atoms): 896 to 1,218 s each on 16 vCPUs (AMD EPYC, Intel Xeon)."]}